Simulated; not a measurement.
{"film": "amorphous InGaZnO₄ of low density (5.24 g/cm³)", "defect": "one H in an oxygen vacancy", "method": "Plane-wave PAW DFT in VASP 6.6.1, with the potentials In_d, Ga_d_GW, Zn, O and H, at 450 eV, in a periodic amorphous cell of about 72 metal atoms, made self-consistent at the one k-point (¼, ¼, ¼). Each run begins with a rough one in PBEsol, which in a charged cell gives a BRMIX warning, as it starts from neutral atoms. Every run is a single point at a structure that r²SCAN relaxed in our DFT code, in a cell that a learned potential had quenched. A defect's structure is a minimum from a search about one site. It needn't be the lowest there, nor its charge the stable one. The cell has one defect for about 100 O, and a uniform background cancels any charge. Its O are matched to the perfect film's by the least movement, which also names any vacant site, and a distance from the defect is from the nearest of that site and its H. r²SCAN and LAK are meta-GGAs, and HSE06 is a screened hybrid. A quadrupole coupling, as NMR sees it, is C_Q = eQV_zz/h, where V_zz is the largest principal value in size of the electric field gradient at the nucleus, with the atoms at rest and no spin. η is that tensor's asymmetry, from 0 to 1, and near 1 the sign of C_Q means little. Q is 2.85783 for ²H, −25.58 for ¹⁷O, 772 for ¹¹⁵In, 107 for ⁷¹Ga and 122 for ⁶⁷Zn, in mb (Pyykkö, Mol. Phys. 116, 1328, 2018), the last good to 8%. The cores are frozen, so their polarisation is left out. The atoms described are any H, any hydroxyl's O, the nearest metal to any H on metal and, where electrons are trapped, the nearby metal or pair of metals whose spheres gain most s electrons in r²SCAN. Beside an H, those must also match the metals that hold the electrons in our DFT code. If that leaves no O or no metal, the most changed one is added, which is that within 4 Å whose 1s level the defect moves most, up or down. In, Ga and Zn count as bonded to O within 2.65, 2.35 and 2.5 Å, and to H within 2.45, 2.2 and 2.25, and H to O within 1.3.", "film's_making": "The film is modelled by 8 cubic, periodic and stoichiometric cells of 168 atoms, with no surface and no hydrogen of their own. A learned potential cooled each from a melt, at 10 K/ps from 1,900 to 700 K, in a swollen box that it then released, which left it less dense, with wider voids. r²SCAN relaxed the cells to zero pressure, though a cube keeps a shear stress of about 1 GPa, and aged them: it put a vacancy (neutral, and +2) or a proton at each O, or a hydride beside each metal atom, relaxed, undid that and relaxed again, and kept any form that was over 0.04 eV lower with no O–O or metal–metal bond. A wider search can still find lower ones. A sputtered or ALD film isn't made so, and its structure may differ.", "known_errors": "Against PySCF's r²SCAN with all electrons in 11 small molecules, the gradients at In, Ga and Zn were on average 10 to 12% too small with the usual potentials, and 2 to 4% with semicore ones, which free the next s and p shells. With either they were about 4% too small at O, and 3% too large at H. In four cells of amorphous InGaZnO₄, semicore potentials raised In's by 10%, Ga's by 9% and Zn's by 4%. No value here is corrected for that. In five defects' cells with the usual potentials, a cutoff of 600 eV or four k-points moved an element's in r²SCAN by under 1% on average. No larger cell was tried, and no second code has repeated a film.", "lab_check": "Against seven measured couplings of Zn, Ga and O in crystalline oxides and hydroxides, r²SCAN's median miss was 20%, which misses our bar of 15%, LAK's 20% and HSE06's 18%. r²SCAN's were 20 to 26% too small at three Ga, 43% at the one Zn, and up to 17% too large at three O. With semicore potentials, which we tried afterwards, its median miss was 18%. We found none at In or H, or in a film.", "series": "Quadrupole couplings: single H atoms in oxygen vacancies in amorphous InGaZnO₄ of low density (5.24 g/cm³)", "cell": {"name": "cell 5, site 98", "atoms_with_no_defect": "In24 Ga24 Zn24 O96", "side_Å": 13.19, "film's_density_g/cm³": 5.24}, "charge": "−1", "hydrogen_is": "H on metal", "metals_about_the_vacant_site_in_the_perfect_film": "InGaZn", "atoms_within_4_Å_of_the_defect_or_described_below,_by_their_numbers_in_this_cell,_xyz_in_Å": "the vacant site: 0.46 -0.21 -0.29; H 167: 0.00 0.00 0.00; Ga 32: -1.03 -0.39 -1.23; Zn 48: 0.18 0.09 1.75; O 154: 1.67 -1.40 -1.35; In 0: 1.72 0.57 -2.07; O 128: -2.11 1.09 -1.10; O 121: -1.19 -2.20 -0.98; O 88: 0.91 2.29 -1.17; O 145: -0.27 -0.32 -2.91; Zn 57: -1.27 -2.19 0.99; O 97: -1.42 1.10 2.08; O 98: 0.21 -1.83 2.20; O 134: 1.62 1.27 2.10; Zn 71: 1.50 2.67 0.77; In 21: -1.26 2.95 -0.75; In 20: 0.41 -2.70 -2.61; Ga 24: 2.93 -2.54 -0.78; O 164: -2.96 -1.15 1.32; O 95: -0.35 3.61 0.98; Ga 30: 1.91 -2.69 2.15; O 158: 3.73 1.05 -1.75; Ga 31: -3.15 0.51 2.11; O 141: 2.28 -3.53 0.60; In 11: 2.90 -2.27 -4.30", "about_this_form": ["A wider search in r²SCAN has since found a lower form at this site and charge.", "In r²SCAN this form's highest filled level lies over the conduction edge or within 0.3 eV of it, so in a larger cell the band may take its electrons.", "Its H is bonded as at charge +1, and metals nearby trap the two further electrons. Except in Ga-rich films with no In, such forms nearly always lie over their site's form at +1 in HSE06, even with the Fermi level at the conduction edge."], "nuclei": [{"nucleus": "²H of atom 167", "is": "an H on metal", "neighbours_(and_how_many_O_each_metal_has)": "Ga at 1.65 Å (3 O), Zn at 1.76 Å (3 O); nearest O at 2.56 and 2.62 Å", "C_Q_MHz": {"r²SCAN": 0.08, "LAK": 0.082, "HSE06": 0.083}, "η": {"r²SCAN": 0.18, "LAK": 0.18, "HSE06": 0.18}}, {"nucleus": "¹⁷O of atom 154", "is": "the most changed O within 4 Å", "neighbours_(and_how_many_O_each_metal_has)": "Ga at 1.79 Å (4 O), In at 2.10 Å (5 O), In at 2.21 Å (5 O)", "from_the_defect_Å": 2.0, "in_the_perfect_film": "Ga at 1.85 Å (4 O), In at 2.09 Å (5 O), In at 2.15 Å (6 O)", "moved_from_there_Å": 1.37, "in_the_perfect_film_in_r²SCAN": {"C_Q_MHz": 3.4, "η": 0.12}, "C_Q_MHz": {"r²SCAN": 5.47, "LAK": 5.12, "HSE06": 5.82}, "η": {"r²SCAN": 0.64, "LAK": 0.65, "HSE06": 0.63}}, {"nucleus": "⁷¹Ga of atom 32", "is": "the nearest metal to an H on metal", "neighbours": "O at 1.84, 1.84 and 1.84 Å; H at 1.65 Å; nearest metal Zn at 2.87 Å", "from_the_defect_Å": 1.65, "in_the_perfect_film": "O at 1.81, 1.85, 1.85 and 1.86 Å; nearest metal Zn at 2.89 Å", "moved_from_there_Å": 0.1, "in_the_perfect_film_in_r²SCAN": {"C_Q_MHz": -14.4, "η": 0.47}, "C_Q_MHz": {"r²SCAN": 22.7, "LAK": 22.5, "HSE06": 23.5}, "η": {"r²SCAN": 0.41, "LAK": 0.41, "HSE06": 0.42}}, {"nucleus": "¹¹⁵In of atom 11", "is": "a metal with a share of the trapped electrons", "neighbours": "O at 2.16, 2.25, 2.30 and 2.39 Å; nearest metal In at 3.04 Å", "from_the_defect_Å": 5.12, "in_the_perfect_film": "O at 2.08, 2.15, 2.19, 2.21, 2.22 and 2.54 Å; nearest metal Ga at 3.11 Å", "moved_from_there_Å": 0.28, "s_electrons_gained_in_r²SCAN": 0.18, "in_the_perfect_film_in_r²SCAN": {"C_Q_MHz": 159, "η": 0.72}, "C_Q_MHz": {"r²SCAN": -190, "LAK": -207, "HSE06": -212}, "η": {"r²SCAN": 0.42, "LAK": 0.37, "HSE06": 0.4}}, {"nucleus": "¹¹⁵In of atom 20", "is": "a metal with a share of the trapped electrons", "neighbours": "O at 2.15, 2.16, 2.21, 2.34 and 2.50 Å; nearest metal In at 3.04 Å", "from_the_defect_Å": 3.4, "in_the_perfect_film": "O at 2.07, 2.09, 2.12, 2.15 and 2.36 Å; nearest metal Ga at 2.90 Å", "moved_from_there_Å": 0.39, "s_electrons_gained_in_r²SCAN": 0.07, "in_the_perfect_film_in_r²SCAN": {"C_Q_MHz": -155, "η": 0.31}, "C_Q_MHz": {"r²SCAN": 162, "LAK": 159, "HSE06": 172}, "η": {"r²SCAN": 0.91, "LAK": 0.88, "HSE06": 0.9}}], "other_atoms_within_4_Å": {"columns": "the atom (and its neighbours), its distance from the defect in Å, C_Q in MHz in the perfect film in r²SCAN, the same here in r²SCAN, LAK and HSE06, and η here in r²SCAN", "rows": ["Zn 48 (3 O and 1 H, was 4 O) 1.76 10.5 24.1 24.3 24.7 0.28", "In 0 (5 O) 2.31 -244 104 103 109 0.60", "O 128 (InGa2) 2.62 5.80 5.83 5.45 6.06 0.43", "O 121 (In2GaZn) 2.67 4.12 4.02 3.72 4.21 0.58", "O 88 (In2Zn2) 2.68 -1.93 2.38 2.17 2.50 0.88", "O 145 (In3Ga) 2.72 2.29 3.73 3.54 3.89 0.77", "Zn 57 (4 O) 2.72 -19.7 -13.5 -13.8 -14.2 0.90", "O 97 (InGaZn) 2.75 4.74 5.00 4.60 5.20 0.40", "O 98 (GaZn3) 2.87 2.35 -2.63 -2.48 -2.75 0.88", "O 134 (Zn3) 2.94 -3.08 3.84 3.47 4.01 0.77", "Zn 71 (4 O) 3.16 20.4 20.2 20.7 20.8 0.36", "In 21 (5 O) 3.29 -168 -180 178 -189 1.00", "Ga 24 (4 O) 3.42 -14.7 -20.2 -20.4 -21.3 0.80", "O 164 (InGaZn) 3.44 3.77 3.82 3.51 4.04 0.58", "O 95 (In3Zn) 3.76 3.71 3.84 3.57 4.03 0.32", "Ga 30 (4 O) 3.77 12.1 15.2 15.2 15.9 0.37", "O 158 (InGaZn) 3.79 -3.40 -3.22 -2.93 -3.40 0.66", "Ga 31 (4 O) 3.83 12.0 11.1 11.1 11.6 0.28", "O 141 (Ga3, was Ga2) 3.89 5.04 3.16 2.84 3.31 0.60"]}, "run_times": ["r²SCAN ground state, with core levels and field gradients, in VASP, 2 runs (168 atoms): 764 to 774 s each on 16 vCPUs (AMD EPYC, Intel Xeon).", "LAK ground state, with core levels and field gradients, in VASP (168 atoms): 829 s on 16 vCPUs (AMD EPYC).", "HSE06 ground state, with core levels and field gradients, in VASP (168 atoms): 3,776 s on 16 vCPUs (Intel Xeon)."]}